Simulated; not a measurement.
{"formula": "Ti6FeZn2", "space_group": "P-62m", "property": "Bader charges", "method": {"name": "r²SCAN, with Bader's analysis of the density", "program": "our DFT code", "known_error": "In our tests on over 100 crystals, our DFT code's and VASP's mean charges of an element differed by 0.01 e in the median, and by about 0.3 e at most, in perchlorates, where our DFT code's match a calculation with all the electrons."}, "notes": ["A Bader charge is not an oxidation state: in a salt it's usually smaller, and in an alloy it also counts how the atoms share the space.", "Our own script averages the atoms' charges, and gives any maximum of the density on a bond between two like atoms of a non-metal or metalloid to those atoms.", "Electrons between the atoms, as in an electride, count as an atom's unless the density has a maximum there.", "The remaining notes are on the crystal's structure and ground state.", "r²SCAN puts the magnetic metals Cr, Fe and Co too low in energy beside many of their compounds, so one that has been made can seem unstable, most of all where that element is among its competing phases.", "r²SCAN can give a metal moments that are too large, or that the real one lacks, and can choose the wrong order."], "values": {"mean_charges_e": {"Ti": 0.9, "Fe": -2.26, "Zn": -1.58}, "mean_basin_volumes_Å3": {"Ti": 13.1, "Fe": 20.6, "Zn": 21.7}}, "structure": {"cell": {"a": 7.357, "c": 3.04}, "sites": [["Ti", "3f", 0.3898, 0, 0], ["Ti", "3g", 0.747, 0, 0.5], ["Fe", "1a", 0, 0, 0], ["Zn", "2d", "1/3", "2/3", 0.5]], "relaxed_in": "r²SCAN", "starting_structure": "a calculated one from the Alexandria database"}, "ground_state": {"method": "r²SCAN", "program": "our DFT code", "energy_above_hull_meV_per_atom": 83, "magnetic_order": "antiferromagnetic"}, "run_times": {"this_property": ["Our DFT code, r²SCAN single point with Bader charges (18 atoms, 312 k-points, spin-polarised): 12 min on 16 vCPUs (Intel Xeon)."]}}